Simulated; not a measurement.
{"formula": "Mn2Ru4GaGe", "space_group": "R-3m", "property": "orbital make-up of the electronic states", "method": {"name": "r²SCAN, with Löwdin's projections of the states", "program": "our DFT code", "known_error": "In our tests on 61 crystals, our DFT code and VASP agreed within 0.05 eV on a centre and 1 point on a share nine times in ten, but another choice of orbitals often changes a share by 10 to 60% of itself, and typically moves a centre by 0.1 eV, or by 0.3 for an early metal's d and 0.7 for a metal's p."}, "notes": ["Our DFT code projects the states on free atoms' orbitals, made orthogonal by Löwdin's method, and our own script averages over energy, so counts and shares are approximate.", "A shell's centre is the mean energy of the middle 80% of its filled states, over all its element's atoms, and its marks are the means around their 10% and 90% points. Its count includes its share of the bonds, so a formally empty shell has one too.", "Energies are from the Fermi level, and states are counted down to −12 eV, or −17 for Ga 4s, Ga 4p, Ge 4s and Ge 4p. A shell may have gaps between its marks, so its centre is a mean and needn't be a level. Weight in a distant band can pull a mark far out, and the centre too.", "Densities of states are of both spins, and are converged to about 5%, except beside narrow peaks and in dips. Those at the Fermi level are averaged over about 0.1 eV, so beside a steep edge they take in its tail.", "The rest of the states lies in shells that aren't named, such as most elements' outer s, or in no orbital, as between the atoms. Most metals' empty p shells aren't projected on, so their neighbours' counts and shares take in part of that weight.", "The remaining notes are on the crystal's structure and ground state.", "r²SCAN can give a metal moments that are too large, or that the real one lacks, and can choose the wrong order."], "structure": {"cell": {"a": 4.22, "c": 20.633}, "sites": [["Mn", "6c", 0, 0, 0.2514], ["Ru", "6c", 0, 0, 0.1263], ["Ru", "6c", 0, 0, 0.3761], ["Ga", "3a", 0, 0, 0], ["Ge", "3b", 0, 0, 0.5]], "relaxed_in": "r²SCAN", "starting_structure": "a calculated one, made by putting other elements into a structure from the Materials Project or the Crystallography Open Database and relaxing it with the learned potential PET-OMat"}, "values": {"filled_shells": {"Mn 3d": {"electrons_per_atom": 5.5, "centre_eV": -2.86, "lower_mark_eV": -4.8, "upper_mark_eV": -1.3}, "Ru 4d": {"electrons_per_atom": 7.5, "centre_eV": -2.67, "lower_mark_eV": -5.2, "upper_mark_eV": -0.8}, "Ga 4s": {"electrons_per_atom": 1.1, "centre_eV": -7.47, "lower_mark_eV": -8.7, "upper_mark_eV": -2.3}, "Ga 4p": {"electrons_per_atom": 2.3, "centre_eV": -3.82, "lower_mark_eV": -6.0, "upper_mark_eV": -1.3}, "Ge 4s": {"electrons_per_atom": 1.3, "centre_eV": -9.89, "lower_mark_eV": -10.9, "upper_mark_eV": -4.1}, "Ge 4p": {"electrons_per_atom": 2.8, "centre_eV": -4.54, "lower_mark_eV": -6.3, "upper_mark_eV": -1.6}}, "states_at_the_fermi_level_per_eV_per_atom": 0.53, "mean_states_per_eV_per_atom_in_ranges_from_the_fermi_level": {"−1.5 to 0 eV": 0.8, "−0.3 to 0 eV": 0.49, "0 to 0.3 eV": 0.55, "0 to 1.5 eV": 0.49}, "shares_at_the_fermi_level_percent": {"Ru 4d": 68, "Mn 3d": 26, "Ga 4p": 2, "Ge 4p": 1, "the rest": 3}, "states_at_the_fermi_level_per_eV_per_atom_of_its_element": {"Mn 3d": 0.55, "Ru 4d": 0.73, "Ga 4s": 0.012, "Ga 4p": 0.068, "Ge 4s": 0.01, "Ge 4p": 0.061}}, "ground_state": {"method": "r²SCAN", "program": "our DFT code", "energy_above_hull_meV_per_atom": 0, "magnetic_order": "antiferromagnetic"}, "notes_on_the_results": {"notes": ["Within 1.5 eV of the Fermi level the density of states, per eV and atom and averaged over about 0.1 eV, is highest (2.09) at the lower end of that range. Within 1.5 eV of the Fermi level it is lowest (0.37) at +1.00 eV."]}, "run_times": {"this_property": ["Our DFT code, r²SCAN single point with density of states (8 atoms, 10×10×10 k-mesh, 18×18×18 k-mesh for the density of states, spin-polarised): 2.4 min on 16 vCPUs (AMD EPYC)."]}}